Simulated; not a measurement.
{"formula": "DyCoGa", "space_group": "Pnma", "property": "electric field gradients and quadrupole couplings", "method": {"name": "r²SCAN", "program": "our DFT code", "known_error": "In our tests on 74 crystals, none a known magnet or with a U, 83 quadrupole couplings lay typically 10% from the measured ones, but small ones can be far off, and in four salts with nearly degenerate d orbitals Fe's Mössbauer splittings were mostly 1.6 to 3 times too large."}, "notes": ["The gradients are for atoms at rest. Vzz is the tensor's principal value of largest size. A coupling is the size of eQVzz/h, for the isotope's tabulated quadrupole moment Q (Stone, IAEA, INDC(NDS)-0833, 2021).", "The gradients are those of the magnetic state, whose order, uneven filling of the orbitals or slight distortion can give a site a gradient or an asymmetry that the structure's symmetry forbids. Where it makes a site's atoms differ, the largest is given. An NQR line leaves out the hyperfine field of that order, which would split it.", "In our tests on five metals of lanthanides with 4f in the core, each relaxed in both codes, our DFT code's and VASP's gradients at atoms other than the lanthanide and Pt differed by up to a quarter, and small ones and their asymmetries by more.", "Any hyperfine field from the 4f moments of Dy is left out.", "The remaining notes are on the crystal's structure and ground state.", "Dy is calculated as trivalent, with its 4f electrons held in the core, so their moment and levels are left out. Its PAW file is pslibrary's, regenerated with an added f projector that was set by agreement with VASP.", "r²SCAN puts the magnetic metals Cr, Fe and Co too low in energy beside many of their compounds, so one that has been made can seem unstable, most of all where that element is among its competing phases.", "r²SCAN can give a metal moments that are too large, or that the real one lacks, and can choose the wrong order."], "caution": "Some of these results are doubtful; see the notes after them.", "values": {"sites": {"Dy": {"Vzz_1e21_V_per_m2": null}, "Co": {"Vzz_1e21_V_per_m2": 2.54, "asymmetry": 0.48, "isotope": "59Co", "quadrupole_coupling_size_MHz": 25.8, "highest_NQR_line_MHz": 5.39}, "Ga": {"Vzz_1e21_V_per_m2": 4.89, "asymmetry": 0.27, "Vzz_axis": "at 63° to its shortest bond (to Co)", "isotope": "69Ga", "quadrupole_coupling_size_MHz": 20.2, "highest_NQR_line_MHz": 10.2}}}, "structure": {"cell": {"a": 7.194, "b": 4.414, "c": 6.764}, "sites": [["Dy", "4c", 0.023, 0.25, 0.194], ["Co", "4c", 0.3472, 0.25, 0.9305], ["Ga", "4c", 0.1935, 0.25, 0.6064]], "relaxed_in": "r²SCAN", "starting_structure": "a calculated one from the Materials Project"}, "ground_state": {"method": "r²SCAN", "program": "our DFT code", "energy_above_hull_meV_per_atom": 25, "magnetic_order_without_4f_moments": "antiferromagnetic"}, "notes_on_the_results": {"notes": ["In 10²¹ V/m², Vzz comes out as +10.4 (asymmetry 0.67) at Dy. That isn't given as a value, since the 4f electrons are frozen as a round shell, which leaves out their own gradient.", "By Löwdin's projections, Ga's p orbital along the axis of Vzz holds 0.84 electrons, and the two across it 0.89 each on average. These counts move charge from anions to cations, so they compare only between sites with like neighbours, and to about 0.03 electron. In our tests an imbalance of under 0.2 electron followed the gradient poorly.", "At Co, a coarser mesh of k-points may change the gradient by up to a quarter, or by 0.04 × 10²¹ V/m² where it is small.", "The remaining notes are on the crystal's structure and ground state.", "Learned potentials relaxed some other structures of this formula and put them higher, and DFT didn't calculate them, so one may still be lower."]}, "run_times": {"this_property": ["Our DFT code, r²SCAN single point with electric field gradients, 2 runs (12 atoms, spin-polarised): 57 s (400 k-points) and 2.6 min (924 k-points) on 16 vCPUs (AMD EPYC).", "Our DFT code, r²SCAN single point (12 atoms, 400 k-points, spin-polarised): 90 s on 16 vCPUs (AMD EPYC).", "Together these used 81 vCPU-minutes."]}}